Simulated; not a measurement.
{"formula": "Sc3Mg2Pd2", "space_group": "C2/m", "property": "relaxed structure and formation energy", "method": {"name": "r²SCAN", "program": "dft", "known_error": "On alloys and other crystals with few anions or none in our tests, it missed measured formation enthalpies by 0.05 eV per atom and volumes by 1.5% on average. Its competing phases and elements may have used any of our builds. Put on one zero, their energies agreed within 0.13 meV per atom in nine of ten, but about one magnetic run in fifty ended in another state."}, "notes": ["A learned potential took the relaxation's first steps, and DFT finished it. No distortion of lower symmetry was looked for, except any that an order of spins or orbitals brings, so the crystal may be unstable against one.", "The hull is built from a list of measured and predicted phases of these elements, in the same method. Most of those were relaxed by a learned potential and then loosely by DFT, which in a few left the potential's cell as it was.", "In our tests the cohesive energies of 22 transition metals missed by 0.4 eV per atom on average, and a compound carries its elements' errors in proportion.", "The states at the Fermi level are averaged over about 0.1 eV.", "A label such as Sc1 counts that element's sites, in the structure's order.", "The formation energy is relative to hcp Sc (ferromagnetic in r²SCAN, unlike the real metal; the moments lower that metal by about 40 meV per Sc atom), hcp Mg and fcc Pd (ferromagnetic in r²SCAN, unlike the real metal; the moments lower that metal by about 10 meV per Pd atom).", "Our list of phases has no other structure of this formula, so none was compared."], "values": {"formation_energy_eV_per_atom": -0.497, "energy_above_hull_meV_per_atom": 57, "cohesive_energy_eV_per_atom": 3.88, "band_gap_eV": 0.0, "states_at_fermi_level_per_eV_per_atom": 0.72, "unenhanced_sommerfeld_coefficient_mJ_per_K2_per_mol_of_atoms": 1.69, "density_g_per_cm3": 4.53, "volume_Å3_per_atom": 20.74, "magnetic_order": "none", "dimensions_of_bonding": 3, "is_polar": false, "nearest_neighbours_Å": {"Sc–Pd": 2.69, "Mg–Pd": 2.8}, "neighbours": {"Sc1": "4 Pd at 2.69 Å, 4 Sc (2 at 3.28 and 2 at 3.34 Å) and 4 Mg at 3.28 Å", "Sc2": "3 Pd (1 at 2.69 and 2 at 2.74 Å), 6 Sc at 3.18 to 3.39 Å and 4 Mg (2 at 3.35 and 2 at 3.37 Å)", "Mg": "3 Pd (2 at 2.80 and 1 at 3.31 Å, the nearest two 73° apart), 4 Mg (2 at 3.24 and 2 at 3.34 Å) and 6 Sc (2 at 3.28, 2 at 3.35 and 2 at 3.37 Å)", "Pd": "5 Sc (3 at 2.69 and 2 at 2.74 Å) and 3 Mg (2 at 2.80 and 1 at 3.31 Å)"}, "shortest_distances_of_other_pairs_Å": {"Pd–Pd": 3.34}, "lowest_mixture_of_other_formulas": [{"formula": "Sc5Mg4Pd2", "space_group": "Pbam", "share_of_atoms": 0.524, "formation_energy_eV_per_atom": -0.387, "structure_is_by_analogy": true}, {"formula": "Sc2MgPd2", "space_group": "P4/mbm", "share_of_atoms": 0.476, "formation_energy_eV_per_atom": -0.738, "structure_is_from": "OQMD"}], "energy_above_that_mixture_meV_per_atom": 57}, "structure": {"cell": {"a": 11.831, "b": 3.343, "c": 8.235, "beta": 116.96}, "sites": [["Sc", "2a", 0, 0, 0], ["Sc", "4i", 0.1127, 0, 0.4449], ["Mg", "4i", 0.3447, 0, 0.1786], ["Pd", "4i", 0.3244, 0, 0.7647]], "relaxed_in": "r²SCAN", "before_relaxation": {"source": "a calculated one from the Alexandria database", "space_group": "C2/m", "cell": {"a": 11.839, "b": 3.376, "c": 8.171, "beta": 116.14}, "sites": [["Sc", "2a", 0, 0, 0], ["Sc", "4i", 0.1135, 0, 0.4457], ["Mg", "4i", 0.3478, 0, 0.1797], ["Pd", "4i", 0.324, 0, 0.768]]}}, "notes_on_the_results": {"notes": ["No lower state came from starting with parallel or opposed spins."]}, "run_times": {"relaxation_and_ground_state": ["The learned potential PET-MAD, first guess at the structure, which DFT may not use (7 atoms): 14 s on 4 vCPUs (Intel Xeon).", "r²SCAN single point, 8 runs (7 atoms): from 10 s (240 k-points, light settings) to 27 s (240 k-points, spin-polarised, light settings) on 4 vCPUs (AMD EPYC), summing to 2.2 min.", "r²SCAN single point, 4 runs: from 11 s (7 atoms, 735 k-points) to 20 s (14 atoms, 120 k-points, spin-polarised, light settings) on 16 vCPUs (AMD EPYC), summing to 64 s.", "r²SCAN relaxation (7 atoms, 288 k-points, 6 steps): 14 s on 16 vCPUs (AMD EPYC).", "r²SCAN single point with band energies (7 atoms, 288 k-points, bands at 424 k-points): 10 s on 16 vCPUs (AMD EPYC).", "Together these used 33 vCPU-minutes."]}}